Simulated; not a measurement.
{"formula": "BaSr3F8", "space_group": "Pm-3m", "property": "point defect", "of": {"defect": "Sr vacancy"}, "method": {"name": "HSE06 supercell at one k-point, with the atoms held where r²SCAN left them after a search in PBEsol, and corrected for its size", "program": "VASP 6.6.1, with our DFT code for the band gap and the permittivities, and pydefect 0.10.1 for the correction", "known_error": "This sort of defect wasn't checked systematically, but donors' levels deeper than 0.1 eV were 0.3 eV from measured ones on average, and anion vacancies' 0.5 eV; it binds localised holes less deeply than our study in r²SCAN, by up to 2 eV in the widest gaps."}, "notes": ["At a charge of 0 or above, the vacancy's holes can bond the anions around it in many ways. So further starting structures brought those anions together, or moved one towards the empty site. The most promising new structures, if any, were also relaxed in r²SCAN, and count where it finds them clearly lower. A still lower one isn't ruled out.", "The remaining notes are on the crystal's structure and ground state.", "The gap of a halide in r²SCAN is typically 25 to 35% too narrow, by our tests."], "caution": "Some of these results are doubtful; see the notes after them.", "structure": {"cell": {"a": 5.894}, "sites": [["Ba", "1a", 0, 0, 0], ["Sr", "3c", 0, 0.5, 0.5], ["F", "8g", 0.2574, 0.2574, 0.2574]], "relaxed_in": "r²SCAN", "starting_structure": "a calculated one from the Alexandria database"}, "values": {"host_band_gap_eV": 8.62, "stable_charges": [0, -1, -2], "further_charges_may_be_stable": true, "transition_levels": [{"charges": "0/-1", "above_valence_band_eV": null, "below_conduction_band_eV": null}, {"charges": "-1/-2", "above_valence_band_eV": 1.62, "below_conduction_band_eV": 7.01}]}, "ground_state": {"method": "r²SCAN", "program": "our DFT code", "energy_above_hull_meV_per_atom": 14, "magnetic_order": "none"}, "notes_on_the_results": {"notes": ["Charges from +2 to −2 were calculated, in a supercell of 48 atoms whose images lie 10.2 Å apart. There, at one mean-value k-point, away from Γ, VASP relaxed 26 defect structures with PBEsol, and then, with r²SCAN, the best at each charge that the defect held. A relaxation stops, often at its first step in the second functional, once it is predicted to gain under 4 meV more in the first or 8 meV in the second, and that gain is counted. One that runs out of steps may have up to 50 meV left. The size correction (after Kumagai and Oba) uses a static permittivity of 7.0.", "VASP then ran HSE06 on two of the defect's structures and on the perfect cell, with the atoms held. Those are the states that were stable in r²SCAN or might become so, and the hybrid hasn't tested any other charge. The valence-band top is the perfect cell's highest level, moved by r²SCAN's step from its k-point to the true top, and the gap of 8.6 eV is HSE06's by our DFT code.", "As the Fermi level rises through the gap, the defect's charge goes from 0 to −1, then −2. (0/−1) isn't settled: at a charge of 0, a further hole may well be held like the one before it, but this method can't show by how much. (−1/−2) lies 1.62 eV above the valence-band top and 7.01 eV below the conduction-band bottom. It isn't known whether the defect can turn positive.", "Counting from the valence-band top, the study from r²SCAN's energies, in the same gap, has (0/−1) not settled; (−1/−2) at 3.07 eV. That study's energy at a charge of −1 isn't plain r²SCAN's, whose self-interaction tends to spread a carrier. The trapped hole's energy is taken from its orbital, as calculated in the same structure without that carrier.", "At a charge of −2, its 8 nearest F (at first 2.53 Å away) move about 0.3 Å outwards. At a charge of −1, with one unpaired electron and 98% of the atoms' spin on two F, its 8 nearest F (at first 2.53 Å away) move about 0.3 Å outwards.", "With self-interaction taken out, the study in r²SCAN traps a hole 3.07 eV from the valence-band top, at a charge of −1. Methods can differ by half an eV or more on such a carrier, even on one structure.", "The study in r²SCAN has these doubts, which the hybrid hasn't tested. With the Fermi level at the valence-band top, Ba on Sr's site and a distant vacancy of Ba together cost 1.2 eV less, so there this vacancy may turn into such a pair.", "HSE06 often makes so wide a gap too narrow, by a few tenths of an eV or, in the widest, by over 2 eV, so levels may lie further from one edge or both than is given, and one just inside the true gap may be missed."]}, "run_times": {"this_property": ["Our DFT code, r²SCAN single point (12 atoms, 54 k-points): 6 s on 4 vCPUs (AMD EPYC).", "Our DFT code, HSE06 single point (12 atoms, 32 k-points): 12 s on 16 vCPUs (AMD EPYC).", "Our DFT code, r²SCAN single point with band energies (12 atoms, 5×5×5 k-mesh, bands at 4 k-points): 7 s on 4 vCPUs (AMD EPYC).", "Our DFT code, r²SCAN DFPT Γ-point phonons, permittivity and Born charges with their ground state (12 atoms, 54 k-points, further k-points of its own for the field's response): 15 s on 16 vCPUs (AMD EPYC).", "pydefect, finite-size charge corrections, 28 runs: 1 to 3 s each on 4 vCPUs, summing to 65 s.", "Its runs, timed or not, include those on the perfect crystal, and the semilocal search for the defect's structures."]}}